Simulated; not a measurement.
{"material": "amorphous Zr₀.₆Al₀.₄O₁.₈ on monolayer WS₂", "family": "amorphous insulators on monolayer channels", "design": {"channel": "WS2", "host": "Zr", "guest": "Al", "share": 0.4, "nitrogen": 0}, "what": "one periodic stack of amorphous Zr₀.₆Al₀.₄O₁.₈ and monolayer WS₂, with two interfaces", "formula": "Al16W12Zr24H8O76S24", "method": "A stack is periodic, with one perfect trigonal prismatic sheet of 12 formula units between the two faces of a film of the insulator. The film was melted and quenched alone by the learned potential PET-MAD, with every mass set to 25 u, and four hydrogens on each face, which extra anions balance (two H₂O in an oxide). Restraints kept it within 21 Å, the anions apart, and each hydrogen on an anion near its face. That potential, with D3's dispersion, laid the sheet on the film and set the stack's height. Then r²SCAN+rVV10 relaxed its atoms for up to about eight steps at Γ, and r²SCAN at one other k-point lined up the sheet and the film's middle by the potentials at their atoms. The insulator's edges are medians over 6 cells of the glass alone, which PET-MAD quenched and r²SCAN relaxed. They are from PBE0 with 1/ε∞ of exact exchange, in one snapshot of PET-MAD's zero-point and 300 K vibrations. The sheet is cut from the 2H crystal, as r²SCAN+rVV10 relaxes that. Its edges are the free sheet's in HSE06, each moved as spin–orbit coupling moves r²SCAN's. The code is our DFT code, but for the crystal, the spin–orbit shifts and the glass's ε∞, which are VASP's.", "check_against_measurements": {"summary": "This method failed its check, against 20 barriers for holes by photoemission on MoS₂ and WS₂ of one or more layers. A change of insulator was 1.31 eV off (root mean square), where 0.5 was allowed and predicting no change gives 1.28. The values were 1.0 eV off, and the worst, one each of TiO₂ and ZnO, 2.5 eV. Three changes of channel on silica were 0.95 eV off, against 0.57. Six conduction edges by internal photoemission were from 0.4 eV too low to 1.4 eV too high. These figures are from before hydrogen was tethered to the anions in the melt. The channel's gap, which the barrier for electrons subtracts, is unchecked, as are the density, the permittivity and the bonds.", "properties": {}}, "caveats": ["The barriers rest on the dipoles of the film's faces, which the potential and the assumed amount of hydrogen set, and the standard errors leave that out. The potential feels no long-range field, and nothing keeps a film unpolarised. So a stack's barriers are for the film's middle, between faces whose own can differ by 2 eV. An insulator that is grown on a sheet may meet it quite differently, and its screening of the sheet's gap isn't included.", "A stack has a gap if r²SCAN gives it over 0.3 eV at its one k-point. The others are averaged in, and the mean is unsound if they are the majority.", "By our own rule, a cell is partly crystallised if its cations' strongest Bragg peak is over half a perfect crystal's. Glassy ones have 0.15 to 0.4 of it, and some lie between.", "The hybrid's gaps of these glasses can miss those of real films by about 2 eV either way. Silica's is 9.9 eV against a measured 8.9 (Afanas'ev and Stesmans, 2000).", "The quick quench leaves defects in some films, such as molecules of water, or silicon with under four anions."], "against_photoemission": "This very pair wasn't compared. In the check's ZrO₂ on monolayer WS₂, the barrier for holes is 0.57 eV below one group's measured value. This design may miss by another amount.", "this_stack": {"electron_barrier_ev": 1.501, "hole_barrier_ev": 2.49, "r2scan_gap_at_one_k_point_ev": 2.491}, "mean_of_all_stacks": {"electron_barrier_ev": 1.717, "hole_barrier_ev": 2.273, "percent_with_a_gap": 100.0}, "partly_crystallised": false, "strongest_bragg_peak_of_the_cations": 0.232, "closest_pair_across_without_hydrogen": {"atoms": "S–O", "angstrom": 3.06}, "hydrogens_on_no_anion": 0, "quench_ps": 14.1, "structure_from_learned_potential": {"lattice_angstrom": [[10.97, 0.0, 0.0], [-5.485, 9.5, 0.0], [0.0, 0.0, 24.23]], "sites_fractional": [["W", 0.1624, 0.6718, 0.0678], ["S", 0.8285, 0.3383, 0.0032], ["S", 0.8296, 0.3394, 0.1322], ["W", 0.3302, 0.0066, 0.0679], ["S", 0.9966, 0.6725, 0.0032], ["S", 0.995, 0.6728, 0.1314], ["W", 0.1624, 0.1725, 0.068], ["S", 0.8293, 0.8386, 0.0033], ["S", 0.8299, 0.8396, 0.1322], ["W", 0.3299, 0.5054, 0.068], ["S", 0.996, 0.1719, 0.0032], ["S", 0.9949, 0.1723, 0.1318], ["W", 0.4969, 0.839, 0.0681], ["S", 0.1632, 0.5059, 0.0036], ["S", 0.1623, 0.5047, 0.1319], ["W", 0.496, 0.339, 0.0682], ["S", 0.1634, 0.0061, 0.0035], ["S", 0.163, 0.006, 0.1321], ["W", 0.6627, 0.6719, 0.068], ["S", 0.3292, 0.3385, 0.0036], ["S", 0.3286, 0.3384, 0.1325], ["W", 0.8288, 0.0054, 0.0677], ["S", 0.4963, 0.6724, 0.0036], ["S", 0.4962, 0.6726, 0.1325], ["W", 0.6626, 0.1726, 0.0681], ["S", 0.3298, 0.8387, 0.0042], ["S", 0.3299, 0.8396, 0.1321], ["W", 0.8288, 0.505, 0.0676], ["S", 0.4965, 0.1732, 0.0038], ["S", 0.4962, 0.1721, 0.1327], ["W", 0.9959, 0.8393, 0.0676], ["S", 0.6623, 0.5052, 0.0035], ["S", 0.6631, 0.5056, 0.1325], ["W", 0.9952, 0.3385, 0.0675], ["S", 0.6621, 0.0059, 0.0034], ["S", 0.6627, 0.0063, 0.1325], ["Al", 0.8486, 0.2482, 0.7415], ["O", 0.7778, 0.5149, 0.6633], ["O", 0.7537, 0.4077, 0.5491], ["Zr", 0.0885, 0.3813, 0.6335], ["Zr", 0.5388, 0.1987, 0.7063], ["O", 0.9245, 0.5953, 0.3257], ["O", 0.8804, 0.2871, 0.4634], ["O", 0.8278, 0.7295, 0.3821], ["O", 0.9876, 0.5152, 0.5927], ["O", 0.3732, 0.7612, 0.6624], ["O", 0.3653, 0.2155, 0.4022], ["Zr", 0.6333, 0.4939, 0.5354], ["O", 0.6126, 0.0525, 0.5472], ["O", 0.088, 0.7148, 0.7592], ["O", 0.041, 0.8724, 0.5322], ["Al", 0.4386, 0.3746, 0.4389], ["O", 0.4646, 0.5753, 0.6906], ["O", 0.1958, 0.3136, 0.6728], ["O", 0.5014, 0.542, 0.8038], ["O", 0.5653, 0.7658, 0.3472], ["Zr", 0.8822, 0.7643, 0.469], ["Zr", 0.9971, 0.2023, 0.5007], ["O", 0.7576, 0.0831, 0.3405], ["O", 0.8957, 0.5879, 0.4565], ["Zr", 0.7557, 0.9136, 0.3783], ["Zr", 0.1285, 0.1253, 0.3961], ["O", 0.3126, 0.6716, 0.4388], ["O", 0.1338, 0.0291, 0.6534], ["O", 0.849, 0.0115, 0.5399], ["O", 0.9683, 0.8834, 0.7421], ["O", 0.5549, 0.5327, 0.6045], ["Al", 0.2838, 0.2143, 0.5396], ["O", 0.4622, 0.6897, 0.5255], ["Al", 0.8116, 0.4015, 0.6221], ["O", 0.4503, 0.0055, 0.892], ["Al", 0.2185, 0.4858, 0.4089], ["O", 0.5689, 0.8196, 0.7485], ["Zr", 0.4546, 0.0805, 0.5838], ["Zr", 0.6298, 0.8826, 0.5089], ["O", 0.543, 0.3899, 0.7183], ["Al", 0.6105, 0.54, 0.6735], ["Zr", 0.1744, 0.6998, 0.6166], ["Al", 0.4471, 0.6365, 0.7552], ["O", 0.1474, 0.6671, 0.5168], ["Zr", 0.7332, 0.5021, 0.3704], ["O", 0.4191, 0.3714, 0.5115], ["O", 0.6615, 0.0267, 0.6864], ["O", 0.0726, 0.7756, 0.6585], ["O", 0.4422, 0.9952, 0.76], ["O", 0.9798, 0.357, 0.2989], ["Al", 0.2768, 0.6043, 0.5102], ["O", 0.1981, 0.974, 0.8158], ["O", 0.1445, 0.6736, 0.2392], ["Al", 0.0899, 0.0293, 0.2788], ["O", 0.1682, 0.1812, 0.4752], ["O", 0.6439, 0.2304, 0.6296], ["O", 0.1235, 0.5471, 0.6814], ["Zr", 0.9891, 0.9697, 0.5942], ["O", 0.1976, 0.7704, 0.3489], ["O", 0.343, 0.9479, 0.4273], ["O", 0.3178, 0.8729, 0.5664], ["O", 0.0379, 0.8554, 0.2588], ["O", 0.3302, 0.0855, 0.52], ["O", 0.5009, 0.2833, 0.8275], ["O", 0.4095, 0.0087, 0.6615], ["Zr", 0.4038, 0.8171, 0.3808], ["O", 0.7303, 0.3114, 0.3605], ["Zr", 0.165, 0.9311, 0.7232], ["O", 0.2111, 0.0369, 0.3325], ["O", 0.3791, 0.2264, 0.6083], ["O", 0.5757, 0.5072, 0.3332], ["O", 0.737, 0.7144, 0.6974], ["O", 0.6286, 0.8567, 0.5998], ["O", 0.1312, 0.1766, 0.2427], ["Zr", 0.9505, 0.4732, 0.5038], ["O", 0.877, 0.012, 0.6502], ["Zr", 0.0292, 0.8017, 0.347], ["O", 0.9968, 0.4056, 0.7749], ["O", 0.9245, 0.0927, 0.4241], ["O", 0.8676, 0.1065, 0.7633], ["Zr", 0.8841, 0.6622, 0.7265], ["O", 0.7681, 0.6944, 0.5383], ["Al", 0.4662, 0.5786, 0.3486], ["O", 0.2909, 0.6109, 0.7809], ["Zr", 0.7555, 0.089, 0.6114], ["O", 0.302, 0.5855, 0.3364], ["O", 0.7666, 0.5579, 0.7884], ["O", 0.964, 0.98, 0.3345], ["Al", 0.3633, 0.0676, 0.3728], ["O", 0.0767, 0.9004, 0.4273], ["O", 0.6963, 0.2535, 0.7561], ["Al", 0.2684, 0.2062, 0.6662], ["O", 0.3871, 0.487, 0.4109], ["O", 0.8839, 0.2943, 0.6688], ["Zr", 0.4116, 0.0797, 0.8273], ["O", 0.6586, 0.1929, 0.2477], ["Zr", 0.0994, 0.5607, 0.3106], ["O", 0.1168, 0.1728, 0.5716], ["O", 0.1521, 0.4304, 0.4866], ["O", 0.1309, 0.3028, 0.3778], ["O", 0.5842, 0.924, 0.4311], ["O", 0.0551, 0.4876, 0.3948], ["Al", 0.5876, 0.438, 0.7894], ["O", 0.7416, 0.83, 0.4551], ["Al", 0.4857, 0.9041, 0.7073], ["O", 0.9333, 0.2686, 0.5704], ["Zr", 0.2167, 0.8825, 0.4934], ["O", 0.6247, 0.4693, 0.4457], ["Al", 0.6509, 0.1555, 0.3168], ["O", 0.2522, 0.5523, 0.5865], ["Zr", 0.7844, 0.927, 0.724], ["Al", 0.1374, 0.5834, 0.7525], ["Zr", 0.9182, 0.2749, 0.3765], ["O", 0.4789, 0.032, 0.3369], ["Zr", 0.4653, 0.6682, 0.6158], ["O", 0.3203, 0.1451, 0.7263], ["H", 0.0851, 0.8105, 0.2402], ["H", 0.0862, 0.2301, 0.2523], ["H", 0.7507, 0.2589, 0.2342], ["H", 0.1297, 0.6297, 0.2036], ["H", 0.1354, 0.8852, 0.8332], ["H", 0.4513, 0.9421, 0.919], ["H", 0.034, 0.3724, 0.8035], ["H", 0.4358, 0.5071, 0.834]]}, "structure_after_r2scan": {"lattice_angstrom": [[10.97, 0.0, 0.0], [-5.485, 9.5, 0.0], [0.0, 0.0, 24.23]], "sites_fractional": [["W", 0.157, 0.681, 0.0614], ["S", 0.8229, 0.3468, 0.9966], ["S", 0.8238, 0.3476, 0.1262], ["W", 0.3242, 0.0145, 0.0615], ["S", 0.9903, 0.6809, 0.9966], ["S", 0.9896, 0.6807, 0.1258], ["W", 0.1571, 0.1812, 0.0617], ["S", 0.8236, 0.8476, 0.997], ["S", 0.8241, 0.8473, 0.1267], ["W", 0.3242, 0.514, 0.0614], ["S", 0.9901, 0.1802, 0.9968], ["S", 0.9904, 0.1814, 0.1264], ["W", 0.4905, 0.8475, 0.0618], ["S", 0.1571, 0.514, 0.9967], ["S", 0.1568, 0.5131, 0.1257], ["W", 0.4902, 0.3473, 0.0617], ["S", 0.1573, 0.0146, 0.9968], ["S", 0.1574, 0.0144, 0.1262], ["W", 0.6573, 0.6808, 0.0617], ["S", 0.3239, 0.3473, 0.9967], ["S", 0.3237, 0.3476, 0.1265], ["W", 0.824, 0.014, 0.062], ["S", 0.4909, 0.681, 0.9969], ["S", 0.4904, 0.6805, 0.1265], ["W", 0.6566, 0.1806, 0.0617], ["S", 0.3239, 0.8475, 0.9968], ["S", 0.3238, 0.8478, 0.1263], ["W", 0.8234, 0.5139, 0.0613], ["S", 0.4906, 0.1815, 0.9969], ["S", 0.4902, 0.1807, 0.1266], ["W", 0.9904, 0.8476, 0.0615], ["S", 0.6566, 0.5141, 0.9968], ["S", 0.6572, 0.5139, 0.1264], ["W", 0.9897, 0.3469, 0.0612], ["S", 0.6581, 0.014, 0.9976], ["S", 0.6569, 0.0141, 0.1268], ["Al", 0.8369, 0.2421, 0.7465], ["O", 0.7867, 0.5207, 0.6652], ["O", 0.757, 0.4066, 0.551], ["Zr", 0.0848, 0.3769, 0.6369], ["Zr", 0.533, 0.1928, 0.7037], ["O", 0.9237, 0.5894, 0.3272], ["O", 0.8811, 0.2824, 0.4663], ["O", 0.8264, 0.7224, 0.3838], ["O", 0.9892, 0.5091, 0.596], ["O", 0.374, 0.7559, 0.6635], ["O", 0.3633, 0.2095, 0.4042], ["Zr", 0.6295, 0.4852, 0.538], ["O", 0.6144, 0.0448, 0.5493], ["O", 0.1014, 0.7181, 0.7624], ["O", 0.0366, 0.8626, 0.5345], ["Al", 0.4399, 0.3709, 0.4396], ["O", 0.4735, 0.5744, 0.6937], ["O", 0.1951, 0.3089, 0.6729], ["O", 0.5167, 0.5471, 0.8062], ["O", 0.5646, 0.7612, 0.3494], ["Zr", 0.8795, 0.7571, 0.4704], ["Zr", 0.9955, 0.1958, 0.503], ["O", 0.7561, 0.0781, 0.3427], ["O", 0.8985, 0.5838, 0.4575], ["Zr", 0.757, 0.9095, 0.3794], ["Zr", 0.1271, 0.1199, 0.3977], ["O", 0.3107, 0.6656, 0.4414], ["O", 0.1349, 0.0206, 0.6555], ["O", 0.8489, 0.0052, 0.5422], ["O", 0.986, 0.887, 0.7479], ["O", 0.5595, 0.5285, 0.6081], ["Al", 0.2821, 0.2073, 0.5393], ["O", 0.4615, 0.6809, 0.5279], ["Al", 0.8129, 0.4011, 0.6248], ["O", 0.5265, 0.0319, 0.889], ["Al", 0.2184, 0.4812, 0.4105], ["O", 0.5676, 0.8164, 0.7513], ["Zr", 0.4551, 0.0753, 0.5819], ["Zr", 0.6302, 0.8736, 0.5111], ["O", 0.5596, 0.3916, 0.7219], ["Al", 0.6212, 0.5417, 0.6771], ["Zr", 0.1768, 0.6962, 0.6193], ["Al", 0.4495, 0.631, 0.7583], ["O", 0.1461, 0.6596, 0.5195], ["Zr", 0.7325, 0.4965, 0.3715], ["O", 0.4178, 0.3664, 0.5121], ["O", 0.6583, 0.0208, 0.6876], ["O", 0.0798, 0.7722, 0.6628], ["O", 0.4238, 0.9813, 0.756], ["O", 0.9793, 0.3517, 0.3008], ["Al", 0.2762, 0.5974, 0.5126], ["O", 0.2473, 0.9984, 0.8193], ["O", 0.138, 0.6653, 0.2399], ["Al", 0.0878, 0.0232, 0.2802], ["O", 0.1662, 0.1763, 0.4768], ["O", 0.6435, 0.2301, 0.6298], ["O", 0.1243, 0.5414, 0.6854], ["Zr", 0.9904, 0.9634, 0.5971], ["O", 0.1956, 0.7647, 0.3507], ["O", 0.3387, 0.9401, 0.4288], ["O", 0.318, 0.8667, 0.5664], ["O", 0.0366, 0.849, 0.261], ["O", 0.3265, 0.0771, 0.5199], ["O", 0.5186, 0.2951, 0.8356], ["O", 0.4071, 0.0066, 0.6588], ["Zr", 0.4036, 0.8117, 0.3831], ["O", 0.731, 0.3058, 0.3631], ["Zr", 0.1835, 0.9341, 0.7291], ["O", 0.2093, 0.0321, 0.3341], ["O", 0.3797, 0.2227, 0.607], ["O", 0.5742, 0.501, 0.3348], ["O", 0.7464, 0.7164, 0.7035], ["O", 0.6291, 0.8475, 0.6022], ["O", 0.1247, 0.1669, 0.2425], ["Zr", 0.9504, 0.4687, 0.5058], ["O", 0.8776, 0.0083, 0.6529], ["Zr", 0.0283, 0.7961, 0.3485], ["O", 0.9664, 0.416, 0.7776], ["O", 0.9232, 0.0885, 0.4256], ["O", 0.8632, 0.1037, 0.7662], ["Zr", 0.8998, 0.6685, 0.7294], ["O", 0.7608, 0.6862, 0.5382], ["Al", 0.4655, 0.5739, 0.3497], ["O", 0.2899, 0.5975, 0.7829], ["Zr", 0.756, 0.0827, 0.613], ["O", 0.301, 0.5812, 0.3384], ["O", 0.7839, 0.5516, 0.7907], ["O", 0.9619, 0.9738, 0.336], ["Al", 0.3606, 0.061, 0.3746], ["O", 0.0746, 0.8965, 0.429], ["O", 0.668, 0.2183, 0.7657], ["Al", 0.265, 0.2002, 0.6636], ["O", 0.3878, 0.4834, 0.4124], ["O", 0.8769, 0.2898, 0.6738], ["Zr", 0.4675, 0.1, 0.8267], ["O", 0.6549, 0.1888, 0.2504], ["Zr", 0.0979, 0.5556, 0.3117], ["O", 0.1173, 0.1646, 0.5732], ["O", 0.1514, 0.424, 0.4885], ["O", 0.131, 0.2981, 0.3795], ["O", 0.5805, 0.9162, 0.4346], ["O", 0.055, 0.4827, 0.3965], ["Al", 0.6022, 0.4415, 0.7929], ["O", 0.743, 0.8267, 0.4559], ["Al", 0.484, 0.8964, 0.7085], ["O", 0.9327, 0.2608, 0.5743], ["Zr", 0.2116, 0.8723, 0.4946], ["O", 0.6258, 0.4636, 0.4472], ["Al", 0.6496, 0.15, 0.3193], ["O", 0.2516, 0.5452, 0.5892], ["Zr", 0.7845, 0.9256, 0.7268], ["Al", 0.1372, 0.5775, 0.7566], ["Zr", 0.9184, 0.2709, 0.3784], ["O", 0.4778, 0.0258, 0.3396], ["Zr", 0.4651, 0.6591, 0.6179], ["O", 0.3305, 0.1531, 0.7229], ["H", 0.0796, 0.8008, 0.2416], ["H", 0.0823, 0.223, 0.2516], ["H", 0.7453, 0.2577, 0.2362], ["H", 0.1283, 0.6281, 0.2032], ["H", 0.1763, 0.9921, 0.8442], ["H", 0.5243, 0.9453, 0.8976], ["H", 0.917, 0.4399, 0.8049], ["H", 0.4599, 0.5166, 0.8392]]}, "definitions": "The barrier for holes is the channel's valence edge less the insulator's, and that for electrons is the insulator's conduction edge less the channel's. By our own rule, the glass's valence edge passes over one filled level for every 20 anions, which in oxides usually puts it 0.2 to 0.7 eV under the highest, and with nitrogen can put it further. Its conduction edge passes over up to as many empty levels that are spread over fewer than ten atoms.", "run_times": ["r²SCAN and HSE06 on the channel in our DFT code, 2 runs (3 to 12 atoms): 22 to 28 s each on 16 vCPUs (AMD EPYC, Intel Xeon).", "melt, quench and vibrations of the glass with PET-MAD, 6 runs (112 atoms): 2,454 to 3,212 s each on 4 vCPUs (AMD EPYC).", "r²SCAN relaxation of the glass in our DFT code, 6 runs (112 atoms): 98 to 473 s each on 16 vCPUs (AMD EPYC, Intel Xeon).", "levels of the glass in our DFT code, once with HSE06 and twice with dielectric-dependent PBE0, 6 runs (112 atoms): 279 to 484 s each on 16 vCPUs (AMD EPYC, Intel Xeon).", "melt and quench of the film with PET-MAD, 16 runs (124 atoms): 737 to 2,290 s each on 4 vCPUs (AMD EPYC, Intel Xeon).", "relaxation of the sheet on the film with PET-MAD and D3, 16 runs (160 atoms): 264 to 735 s each on 4 vCPUs (AMD EPYC, Intel Xeon).", "r²SCAN+rVV10 relaxation of the stack in our DFT code, 16 runs (160 atoms): 63 to 152 s each on 16 vCPUs (AMD EPYC, Intel Xeon)."]}